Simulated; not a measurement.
{"material": "amorphous Be₀.₆Nb₀.₄O₁.₆ on GaN", "family": "amorphous insulators on GaN and silicon carbide", "design": {"channel": "GaN", "host": "Be", "guest": "Nb", "share": 0.4, "nitrogen": 0}, "what": "one periodic stack of amorphous Be₀.₆Nb₀.₄O₁.₆ and GaN(0001), with two interfaces", "formula": "Be30Ga120Nb20H18N120O89", "method": "Quenched from the melt with the learned potential PET-MAD, and partly relaxed in r²SCAN with the channel's inner planes held. The barriers use this stack's line-up, HSE06 edges for the channel, and dielectric-dependent PBE0 edges for the vibrating glass. The channel is two mirrored halves, whose backs are capped with hydrogen and face each other across a gap.", "check_against_measurements": {"summary": "Barriers for holes were compared with 18 photoemission values from three groups, mostly of simple oxides on GaN. A change of insulator within one group's values was 0.63 eV off, against 1.03 eV for predicting no change, but among the metal oxides alone it was hardly better than predicting no change. Barriers for electrons failed the same check (1.6 eV off, no better than no change), and oxynitrides, the interface's own dipole and the other properties are unchecked.", "properties": {"barrier for holes": {"bar": "missed, with an error in a change of 0.63 eV, where 0.5 was allowed and predicting no change gives 1.03", "least_change_taken_as_resolved": "0.65 eV"}}, "failed": {"barrier for electrons": "an error in a change of 1.63 eV, against a bar of 0.50 and 1.60 for predicting no change"}}, "known_limit": "Against 12 measured cases on GaN and SiC, ten of this method's conduction edges were within about 0.8 eV, as often high as low. MgO's was about 3 eV too low, and that of an oxide of Al and Ti 1.5 eV too high. So a change in the barrier for electrons between insulators was no better than predicting none.", "caveats": ["By our own rule, a cell is partly crystallised if its cations' strongest Bragg peak is over half a perfect crystal's. Glassy ones have 0.15 to 0.4 of it, and some lie between.", "The hybrid's gaps of these glasses can miss those of real films by about 2 eV either way. Silica's is 9.9 eV against a measured 8.9 (Afanas'ev and Stesmans, 2000), and MgO's barriers on GaN are 2.3 eV for holes and 0.1 for electrons, against a measured 1.2 and 2.8 (Supardan and colleagues, 2019)."], "quench_ps": 14.1, "partly_crystallised": false, "strongest_bragg_peak_of_the_cations": 0.231, "barriers_ev": {"electrons": 1.12, "holes": 1.614}, "r2scan_gap_at_one_k_point_ev": 2.239, "largest_force_left_ev_angstrom": 0.112, "structure_from_learned_potential": {"lattice_angstrom": [[9.567, 5.524, 0.0], [-9.567, 5.524, 0.0], [0.0, 0.0, 47.401]], "sites_fractional": [["Ga", 0.9992, 0.5008, 0.5896], ["Ga", 0.1658, 0.8348, 0.5905], ["Ga", 0.0049, 0.0106, 0.5932], ["Ga", 0.1693, 0.3372, 0.5916], ["Ga", 0.3327, 0.6661, 0.5899], ["Ga", 0.3348, 0.1704, 0.5914], ["Ga", 0.5109, 0.5107, 0.5928], ["Ga", 0.674, 0.8394, 0.5901], ["Ga", 0.4997, 0.9975, 0.5897], ["Ga", 0.6607, 0.3285, 0.5923], ["Ga", 0.8379, 0.6751, 0.5946], ["Ga", 0.8329, 0.1672, 0.5924], ["N", 0.1668, 0.6689, 0.5769], ["N", 0.3339, 0.0026, 0.5781], ["N", 0.1701, 0.1717, 0.5781], ["N", 0.3397, 0.5027, 0.5785], ["N", 0.5028, 0.831, 0.5775], ["N", 0.501, 0.3387, 0.5789], ["N", 0.6754, 0.6733, 0.5779], ["N", 0.8394, 0.0068, 0.5776], ["N", 0.6667, 0.166, 0.5778], ["N", 0.8286, 0.502, 0.5803], ["N", 0.001, 0.8403, 0.5793], ["N", 0.9992, 0.332, 0.5779], ["Ga", 0.1668, 0.6671, 0.5363], ["Ga", 0.3332, 0.0005, 0.5369], ["Ga", 0.1666, 0.1669, 0.5372], ["Ga", 0.3345, 0.4999, 0.5372], ["Ga", 0.5007, 0.8327, 0.5365], ["Ga", 0.5001, 0.3343, 0.5375], ["Ga", 0.6681, 0.6672, 0.5371], ["Ga", 0.8349, 0.0015, 0.537], ["Ga", 0.6674, 0.1668, 0.5369], ["Ga", 0.8319, 0.5007, 0.5379], ["Ga", 0.9991, 0.8342, 0.5377], ["Ga", 0.9997, 0.3321, 0.537], ["N", 0.0, 0.5, 0.5236], ["N", 0.1667, 0.8333, 0.5236], ["N", 0.0, 0.0, 0.5236], ["N", 0.1667, 0.3333, 0.5236], ["N", 0.3333, 0.6667, 0.5236], ["N", 0.3333, 0.1667, 0.5236], ["N", 0.5, 0.5, 0.5236], ["N", 0.6667, 0.8333, 0.5236], ["N", 0.5, 0.0, 0.5236], ["N", 0.6667, 0.3333, 0.5236], ["N", 0.8333, 0.6667, 0.5236], ["N", 0.8333, 0.1667, 0.5236], ["Ga", 0.0, 0.5, 0.4823], ["Ga", 0.1667, 0.8333, 0.4823], ["Ga", 0.0, 0.0, 0.4823], ["Ga", 0.1667, 0.3333, 0.4823], ["Ga", 0.3333, 0.6667, 0.4823], ["Ga", 0.3333, 0.1667, 0.4823], ["Ga", 0.5, 0.5, 0.4823], ["Ga", 0.6667, 0.8333, 0.4823], ["Ga", 0.5, 0.0, 0.4823], ["Ga", 0.6667, 0.3333, 0.4823], ["Ga", 0.8333, 0.6667, 0.4823], ["Ga", 0.8333, 0.1667, 0.4823], ["N", 0.1667, 0.6667, 0.4688], ["N", 0.3333, 1.0, 0.4688], ["N", 0.1667, 0.1667, 0.4688], ["N", 0.3333, 0.5, 0.4688], ["N", 0.5, 0.8333, 0.4688], ["N", 0.5, 0.3333, 0.4688], ["N", 0.6667, 0.6667, 0.4688], ["N", 0.8333, 1.0, 0.4688], ["N", 0.6667, 0.1667, 0.4688], ["N", 0.8333, 0.5, 0.4688], ["N", 0.0, 0.8333, 0.4688], ["N", 1.0, 0.3333, 0.4688], ["Ga", 0.1667, 0.6667, 0.4275], ["Ga", 0.3333, 1.0, 0.4275], ["Ga", 0.1667, 0.1667, 0.4275], ["Ga", 0.3333, 0.5, 0.4275], ["Ga", 0.5, 0.8333, 0.4275], ["Ga", 0.5, 0.3333, 0.4275], ["Ga", 0.6667, 0.6667, 0.4275], ["Ga", 0.8333, 1.0, 0.4275], ["Ga", 0.6667, 0.1667, 0.4275], ["Ga", 0.8333, 0.5, 0.4275], ["Ga", 0.0, 0.8333, 0.4275], ["Ga", 1.0, 0.3333, 0.4275], ["N", 0.0, 0.5, 0.414], ["N", 0.1667, 0.8333, 0.414], ["N", 0.0, 0.0, 0.414], ["N", 0.1667, 0.3333, 0.414], ["N", 0.3333, 0.6667, 0.414], ["N", 0.3333, 0.1667, 0.414], ["N", 0.5, 0.5, 0.414], ["N", 0.6667, 0.8333, 0.414], ["N", 0.5, 0.0, 0.414], ["N", 0.6667, 0.3333, 0.414], ["N", 0.8333, 0.6667, 0.414], ["N", 0.8333, 0.1667, 0.414], ["Ga", 0.0, 0.5, 0.3728], ["Ga", 0.1667, 0.8333, 0.3728], ["Ga", 0.0, 0.0, 0.3728], ["Ga", 0.1667, 0.3333, 0.3728], ["Ga", 0.3333, 0.6667, 0.3728], ["Ga", 0.3333, 0.1667, 0.3728], ["Ga", 0.5, 0.5, 0.3728], ["Ga", 0.6667, 0.8333, 0.3728], ["Ga", 0.5, 0.0, 0.3728], ["Ga", 0.6667, 0.3333, 0.3728], ["Ga", 0.8333, 0.6667, 0.3728], ["Ga", 0.8333, 0.1667, 0.3728], ["N", 0.1667, 0.6667, 0.3592], ["N", 0.3333, 1.0, 0.3592], ["N", 0.1667, 0.1667, 0.3592], ["N", 0.3333, 0.5, 0.3592], ["N", 0.5, 0.8333, 0.3592], ["N", 0.5, 0.3333, 0.3592], ["N", 0.6667, 0.6667, 0.3592], ["N", 0.8333, 1.0, 0.3592], ["N", 0.6667, 0.1667, 0.3592], ["N", 0.8333, 0.5, 0.3592], ["N", 0.0, 0.8333, 0.3592], ["N", 1.0, 0.3333, 0.3592], ["H", 0.3333, 1.0, 0.3377], ["H", 0.1667, 0.1667, 0.3377], ["H", 0.3333, 0.5, 0.3377], ["H", 0.5, 0.8333, 0.3377], ["H", 0.6667, 0.6667, 0.3377], ["H", 0.6667, 0.1667, 0.3377], ["H", 0.8333, 0.5, 0.3377], ["H", 0.0, 0.8333, 0.3377], ["H", 1.0, 0.3333, 0.3377], ["Ga", 0.9921, 0.4927, 0.0007], ["Ga", 0.1673, 0.8385, 0.9995], ["Ga", 0.995, 0.0012, 0.0006], ["Ga", 0.1625, 0.3339, 0.9998], ["Ga", 0.3266, 0.6697, 0.9993], ["Ga", 0.3342, 0.1672, 0.0018], ["Ga", 0.5014, 0.5012, 0.0013], ["Ga", 0.6605, 0.8263, 0.9978], ["Ga", 0.4993, 0.0006, 0.0009], ["Ga", 0.6612, 0.3319, 0.0012], ["Ga", 0.8368, 0.6699, 0.0015], ["Ga", 0.8227, 0.162, 0.9976], ["N", 0.1558, 0.6644, 0.0136], ["N", 0.334, 0.0013, 0.0149], ["N", 0.1653, 0.1683, 0.0131], ["N", 0.3319, 0.5024, 0.012], ["N", 0.4981, 0.8307, 0.0134], ["N", 0.4972, 0.3342, 0.0148], ["N", 0.6676, 0.6675, 0.0142], ["N", 0.8248, 0.997, 0.0122], ["N", 0.664, 0.1669, 0.0143], ["N", 0.829, 0.4994, 0.0138], ["N", 0.0019, 0.8386, 0.0137], ["N", 0.9927, 0.3252, 0.0137], ["Ga", 0.1652, 0.6665, 0.0545], ["Ga", 0.3338, 0.9999, 0.0552], ["Ga", 0.1666, 0.1671, 0.0546], ["Ga", 0.3332, 0.5008, 0.0542], ["Ga", 0.5003, 0.8328, 0.0543], ["Ga", 0.5001, 0.3334, 0.0554], ["Ga", 0.6671, 0.6677, 0.0549], ["Ga", 0.8312, 0.9996, 0.0539], ["Ga", 0.6668, 0.1664, 0.0549], ["Ga", 0.833, 0.4999, 0.0549], ["Ga", 0.0011, 0.8343, 0.0548], ["Ga", 0.9984, 0.3315, 0.0545], ["N", 0.0, 0.5, 0.0683], ["N", 0.1667, 0.8333, 0.0683], ["N", 0.0, 0.0, 0.0683], ["N", 0.1667, 0.3333, 0.0683], ["N", 0.3333, 0.6667, 0.0683], ["N", 0.3333, 0.1667, 0.0683], ["N", 0.5, 0.5, 0.0683], ["N", 0.6667, 0.8333, 0.0683], ["N", 0.5, 0.0, 0.0683], ["N", 0.6667, 0.3333, 0.0683], ["N", 0.8333, 0.6667, 0.0683], ["N", 0.8333, 0.1667, 0.0683], ["Ga", 0.0, 0.5, 0.1096], ["Ga", 0.1667, 0.8333, 0.1096], ["Ga", 0.0, 0.0, 0.1096], ["Ga", 0.1667, 0.3333, 0.1096], ["Ga", 0.3333, 0.6667, 0.1096], ["Ga", 0.3333, 0.1667, 0.1096], ["Ga", 0.5, 0.5, 0.1096], ["Ga", 0.6667, 0.8333, 0.1096], ["Ga", 0.5, 0.0, 0.1096], ["Ga", 0.6667, 0.3333, 0.1096], ["Ga", 0.8333, 0.6667, 0.1096], ["Ga", 0.8333, 0.1667, 0.1096], ["N", 0.1667, 0.6667, 0.1231], ["N", 0.3333, 1.0, 0.1231], ["N", 0.1667, 0.1667, 0.1231], ["N", 0.3333, 0.5, 0.1231], ["N", 0.5, 0.8333, 0.1231], ["N", 0.5, 0.3333, 0.1231], ["N", 0.6667, 0.6667, 0.1231], ["N", 0.8333, 1.0, 0.1231], ["N", 0.6667, 0.1667, 0.1231], ["N", 0.8333, 0.5, 0.1231], ["N", 0.0, 0.8333, 0.1231], ["N", 1.0, 0.3333, 0.1231], ["Ga", 0.1667, 0.6667, 0.1644], ["Ga", 0.3333, 1.0, 0.1644], ["Ga", 0.1667, 0.1667, 0.1644], ["Ga", 0.3333, 0.5, 0.1644], ["Ga", 0.5, 0.8333, 0.1644], ["Ga", 0.5, 0.3333, 0.1644], ["Ga", 0.6667, 0.6667, 0.1644], ["Ga", 0.8333, 1.0, 0.1644], ["Ga", 0.6667, 0.1667, 0.1644], ["Ga", 0.8333, 0.5, 0.1644], ["Ga", 0.0, 0.8333, 0.1644], ["Ga", 1.0, 0.3333, 0.1644], ["N", 0.0, 0.5, 0.1779], ["N", 0.1667, 0.8333, 0.1779], ["N", 0.0, 0.0, 0.1779], ["N", 0.1667, 0.3333, 0.1779], ["N", 0.3333, 0.6667, 0.1779], ["N", 0.3333, 0.1667, 0.1779], ["N", 0.5, 0.5, 0.1779], ["N", 0.6667, 0.8333, 0.1779], ["N", 0.5, 0.0, 0.1779], ["N", 0.6667, 0.3333, 0.1779], ["N", 0.8333, 0.6667, 0.1779], ["N", 0.8333, 0.1667, 0.1779], ["Ga", 0.0, 0.5, 0.2192], ["Ga", 0.1667, 0.8333, 0.2192], ["Ga", 0.0, 0.0, 0.2192], ["Ga", 0.1667, 0.3333, 0.2192], ["Ga", 0.3333, 0.6667, 0.2192], ["Ga", 0.3333, 0.1667, 0.2192], ["Ga", 0.5, 0.5, 0.2192], ["Ga", 0.6667, 0.8333, 0.2192], ["Ga", 0.5, 0.0, 0.2192], ["Ga", 0.6667, 0.3333, 0.2192], ["Ga", 0.8333, 0.6667, 0.2192], ["Ga", 0.8333, 0.1667, 0.2192], ["N", 0.1667, 0.6667, 0.2327], ["N", 0.3333, 1.0, 0.2327], ["N", 0.1667, 0.1667, 0.2327], ["N", 0.3333, 0.5, 0.2327], ["N", 0.5, 0.8333, 0.2327], ["N", 0.5, 0.3333, 0.2327], ["N", 0.6667, 0.6667, 0.2327], ["N", 0.8333, 1.0, 0.2327], ["N", 0.6667, 0.1667, 0.2327], ["N", 0.8333, 0.5, 0.2327], ["N", 0.0, 0.8333, 0.2327], ["N", 1.0, 0.3333, 0.2327], ["H", 0.3333, 1.0, 0.2542], ["H", 0.1667, 0.1667, 0.2542], ["H", 0.3333, 0.5, 0.2542], ["H", 0.5, 0.8333, 0.2542], ["H", 0.6667, 0.6667, 0.2542], ["H", 0.6667, 0.1667, 0.2542], ["H", 0.8333, 0.5, 0.2542], ["H", 0.0, 0.8333, 0.2542], ["H", 1.0, 0.3333, 0.2542], ["Be", 0.8507, 0.02, 0.6425], ["O", 0.9049, 0.9084, 0.7313], ["O", 0.7743, 0.153, 0.9584], ["O", 0.1801, 0.0697, 0.7279], ["O", 0.3689, 0.9422, 0.7737], ["O", 0.4936, 0.9822, 0.9623], ["O", 0.6278, 0.6897, 0.7902], ["O", 0.5444, 0.4974, 0.9631], ["Be", 0.2925, 0.6716, 0.9325], ["O", 0.9049, 0.6649, 0.8991], ["Nb", 0.8356, 0.48, 0.8909], ["Nb", 0.8207, 0.7132, 0.7304], ["O", 0.2253, 0.1488, 0.6784], ["Nb", 0.1919, 0.591, 0.8639], ["O", 0.9155, 0.4502, 0.7601], ["Nb", 0.0219, 0.0615, 0.9245], ["O", 0.4202, 0.6555, 0.9244], ["O", 0.0318, 0.8578, 0.8602], ["O", 0.9405, 0.6253, 0.7194], ["O", 0.3205, 0.8327, 0.9198], ["O", 0.32, 0.171, 0.6304], ["O", 0.7822, 0.6749, 0.8325], ["Nb", 0.9204, 0.563, 0.7921], ["Nb", 0.5185, 0.6973, 0.7631], ["O", 0.1049, 0.3955, 0.783], ["Be", 0.8809, 0.4738, 0.7298], ["O", 0.1456, 0.3573, 0.9614], ["Nb", 0.7252, 0.7455, 0.6582], ["O", 0.0676, 0.8406, 0.6806], ["O", 0.6795, 0.4689, 0.9201], ["Be", 0.8758, 0.0059, 0.7054], ["O", 0.5126, 0.215, 0.8239], ["Be", 0.6952, 0.1805, 0.6436], ["O", 0.6534, 0.7864, 0.9592], ["O", 0.2286, 0.8169, 0.7153], ["O", 0.1491, 0.8129, 0.6294], ["O", 0.2664, 0.3481, 0.7298], ["O", 0.8224, 0.9356, 0.674], ["O", 0.015, 0.2234, 0.9122], ["O", 0.4911, 0.938, 0.7243], ["Be", 0.47, 0.3139, 0.8092], ["O", 0.6017, 0.9359, 0.917], ["O", 0.2937, 0.7092, 0.9641], ["O", 0.2965, 0.6523, 0.629], ["O", 0.2697, 0.4969, 0.6826], ["O", 0.8012, 0.3322, 0.714], ["O", 0.9714, 0.3265, 0.6696], ["O", 0.5618, 0.875, 0.7694], ["O", 0.8571, 0.6963, 0.9626], ["O", 0.0219, 0.1558, 0.7058], ["Be", 0.6292, 0.0294, 0.9451], ["Be", 0.0615, 0.0055, 0.7522], ["O", 0.3788, 0.6512, 0.7237], ["O", 0.1326, 0.6452, 0.6723], ["O", 0.4083, 0.3803, 0.9131], ["Be", 0.7835, 0.3064, 0.9507], ["O", 0.5387, 0.5418, 0.8639], ["O", 0.8686, 0.7189, 0.6352], ["Be", 0.1834, 0.1962, 0.7087], ["O", 0.7968, 0.1327, 0.6312], ["Nb", 0.2196, 0.3166, 0.7697], ["Be", 0.662, 0.3554, 0.8292], ["Nb", 0.9401, 0.2743, 0.7058], ["O", 0.3339, 0.9905, 0.6656], ["O", 0.6138, 0.2544, 0.629], ["Nb", 0.5013, 0.2969, 0.9344], ["Be", 0.174, 0.1345, 0.6466], ["Be", 0.1707, 0.8631, 0.8524], ["O", 0.3469, 0.2986, 0.7911], ["O", 0.0046, 0.4856, 0.6273], ["O", 0.4435, 0.1458, 0.705], ["O", 0.35, 0.1791, 0.9624], ["Be", 0.9525, 0.8145, 0.8882], ["Be", 0.4289, 0.0708, 0.8371], ["Nb", 0.6958, 0.6308, 0.9413], ["Be", 0.2565, 0.4847, 0.7166], ["O", 0.6151, 0.1496, 0.7543], ["O", 0.2121, 0.8986, 0.9625], ["Be", 0.936, 0.7606, 0.837], ["O", 0.0757, 0.1394, 0.7677], ["O", 0.2071, 0.5749, 0.8269], ["Nb", 0.4678, 0.2026, 0.6617], ["Be", 0.2457, 0.0346, 0.9478], ["O", 0.4197, 0.7243, 0.8722], ["Be", 0.4123, 0.6463, 0.6895], ["O", 0.7271, 0.867, 0.6279], ["O", 0.8138, 0.4166, 0.814], ["O", 0.4993, 0.3746, 0.6704], ["O", 0.2244, 0.7773, 0.8684], ["O", 0.6004, 0.4571, 0.8157], ["Nb", 0.0377, 0.3804, 0.9342], ["Be", 0.3677, 0.7917, 0.714], ["Nb", 0.4326, 0.5388, 0.893], ["O", 0.0183, 0.0573, 0.632], ["Nb", 0.4465, 0.8865, 0.8897], ["O", 0.8159, 0.6251, 0.7714], ["O", 0.6421, 0.6975, 0.91], ["O", 0.1828, 0.3658, 0.63], ["Be", 0.5787, 0.7825, 0.9292], ["O", 0.4783, 0.0188, 0.8627], ["O", 0.988, 0.0253, 0.9623], ["O", 0.4614, 0.9366, 0.6267], ["O", 0.4965, 0.1658, 0.9137], ["O", 0.6513, 0.3109, 0.9623], ["O", 0.15, 0.5491, 0.9179], ["Nb", 0.318, 0.8165, 0.6502], ["Be", 0.0462, 0.4392, 0.7584], ["Nb", 0.2335, 0.9817, 0.701], ["O", 0.7054, 0.4277, 0.8615], ["O", 0.089, 0.9, 0.7705], ["O", 0.7902, 0.6958, 0.691], ["O", 0.0863, 0.4282, 0.7272], ["O", 0.9388, 0.4257, 0.964], ["O", 0.6238, 0.1626, 0.6725], ["Be", 0.6912, 0.6139, 0.805], ["O", 0.8428, 0.349, 0.9176], ["Be", 0.513, 0.9802, 0.7602], ["O", 0.5701, 0.5607, 0.6299], ["Nb", 0.6117, 0.1256, 0.7166], ["Nb", 0.1369, 0.4836, 0.6514], ["Be", 0.0789, 0.7055, 0.6975], ["Nb", 0.2018, 0.8562, 0.7908], ["Be", 0.3347, 0.865, 0.9532], ["O", 0.2517, 0.4624, 0.8768], ["O", 0.3458, 0.5646, 0.7787], ["O", 0.9914, 0.4982, 0.8695], ["Be", 0.4976, 0.5025, 0.6585], ["Be", 0.0233, 0.785, 0.6487], ["O", 0.1421, 0.6545, 0.7813], ["O", 0.9077, 0.9069, 0.9042], ["O", 0.4091, 0.7874, 0.6805], ["O", 0.2706, 0.9567, 0.827], ["Be", 0.6567, 0.5388, 0.8473], ["O", 0.7765, 0.0872, 0.7114], ["O", 0.5419, 0.6436, 0.6751], ["O", 0.1862, 0.062, 0.9205], ["O", 0.0276, 0.7245, 0.817], ["Be", 0.2129, 0.5583, 0.7942], ["O", 0.6353, 0.6542, 0.7356]]}, "structure_after_r2scan": {"lattice_angstrom": [[9.567, 5.524, 0.0], [-9.567, 5.524, 0.0], [0.0, 0.0, 47.401]], "sites_fractional": [["Ga", 0.9988, 0.4975, 0.59], ["Ga", 0.165, 0.8316, 0.5907], ["Ga", 0.0044, 0.0077, 0.5934], ["Ga", 0.1692, 0.3351, 0.5914], ["Ga", 0.332, 0.6633, 0.59], ["Ga", 0.334, 0.1674, 0.5918], ["Ga", 0.5106, 0.5073, 0.593], ["Ga", 0.6734, 0.8363, 0.5902], ["Ga", 0.4988, 0.9944, 0.5899], ["Ga", 0.6607, 0.3252, 0.5927], ["Ga", 0.8373, 0.672, 0.5947], ["Ga", 0.8329, 0.1642, 0.5926], ["N", 0.166, 0.6658, 0.5771], ["N", 0.3331, 0.9998, 0.5783], ["N", 0.1698, 0.1693, 0.5782], ["N", 0.3399, 0.5005, 0.5786], ["N", 0.5022, 0.8283, 0.5776], ["N", 0.5008, 0.3351, 0.5792], ["N", 0.6747, 0.6704, 0.5781], ["N", 0.8389, 0.0038, 0.5777], ["N", 0.6664, 0.1629, 0.578], ["N", 0.8285, 0.4992, 0.5805], ["N", 0.0005, 0.8375, 0.5793], ["N", 0.999, 0.3295, 0.5779], ["Ga", 0.1666, 0.6667, 0.5364], ["Ga", 0.3331, 0.0002, 0.537], ["Ga", 0.1666, 0.1667, 0.5373], ["Ga", 0.3346, 0.4997, 0.5373], ["Ga", 0.5006, 0.8324, 0.5366], ["Ga", 0.5001, 0.3339, 0.5377], ["Ga", 0.6681, 0.667, 0.5373], ["Ga", 0.8349, 0.0013, 0.5371], ["Ga", 0.6674, 0.1665, 0.537], ["Ga", 0.8319, 0.5004, 0.538], ["Ga", 0.9991, 0.834, 0.5377], ["Ga", 0.9996, 0.3319, 0.5371], ["N", 0.0, 0.5, 0.5236], ["N", 0.1667, 0.8333, 0.5236], ["N", 0.0, 0.0, 0.5236], ["N", 0.1667, 0.3333, 0.5236], ["N", 0.3333, 0.6667, 0.5236], ["N", 0.3333, 0.1667, 0.5236], ["N", 0.5, 0.5, 0.5236], ["N", 0.6667, 0.8333, 0.5236], ["N", 0.5, 0.0, 0.5236], ["N", 0.6667, 0.3333, 0.5236], ["N", 0.8333, 0.6667, 0.5236], ["N", 0.8333, 0.1667, 0.5236], ["Ga", 0.0, 0.5, 0.4823], ["Ga", 0.1667, 0.8333, 0.4823], ["Ga", 0.0, 0.0, 0.4823], ["Ga", 0.1667, 0.3333, 0.4823], ["Ga", 0.3333, 0.6667, 0.4823], ["Ga", 0.3333, 0.1667, 0.4823], ["Ga", 0.5, 0.5, 0.4823], ["Ga", 0.6667, 0.8333, 0.4823], ["Ga", 0.5, 0.0, 0.4823], ["Ga", 0.6667, 0.3333, 0.4823], ["Ga", 0.8333, 0.6667, 0.4823], ["Ga", 0.8333, 0.1667, 0.4823], ["N", 0.1667, 0.6667, 0.4688], ["N", 0.3333, 1.0, 0.4688], ["N", 0.1667, 0.1667, 0.4688], ["N", 0.3333, 0.5, 0.4688], ["N", 0.5, 0.8333, 0.4688], ["N", 0.5, 0.3333, 0.4688], ["N", 0.6667, 0.6667, 0.4688], ["N", 0.8333, 1.0, 0.4688], ["N", 0.6667, 0.1667, 0.4688], ["N", 0.8333, 0.5, 0.4688], ["N", 0.0, 0.8333, 0.4688], ["N", 1.0, 0.3333, 0.4688], ["Ga", 0.1667, 0.6667, 0.4275], ["Ga", 0.3333, 1.0, 0.4275], ["Ga", 0.1667, 0.1667, 0.4275], ["Ga", 0.3333, 0.5, 0.4275], ["Ga", 0.5, 0.8333, 0.4275], ["Ga", 0.5, 0.3333, 0.4275], ["Ga", 0.6667, 0.6667, 0.4275], ["Ga", 0.8333, 1.0, 0.4275], ["Ga", 0.6667, 0.1667, 0.4275], ["Ga", 0.8333, 0.5, 0.4275], ["Ga", 0.0, 0.8333, 0.4275], ["Ga", 1.0, 0.3333, 0.4275], ["N", 0.0, 0.5, 0.414], ["N", 0.1667, 0.8333, 0.414], ["N", 0.0, 0.0, 0.414], ["N", 0.1667, 0.3333, 0.414], ["N", 0.3333, 0.6667, 0.414], ["N", 0.3333, 0.1667, 0.414], ["N", 0.5, 0.5, 0.414], ["N", 0.6667, 0.8333, 0.414], ["N", 0.5, 0.0, 0.414], ["N", 0.6667, 0.3333, 0.414], ["N", 0.8333, 0.6667, 0.414], ["N", 0.8333, 0.1667, 0.414], ["Ga", 0.0, 0.5, 0.3728], ["Ga", 0.1667, 0.8333, 0.3728], ["Ga", 0.0, 0.0, 0.3728], ["Ga", 0.1667, 0.3333, 0.3728], ["Ga", 0.3333, 0.6667, 0.3728], ["Ga", 0.3333, 0.1667, 0.3728], ["Ga", 0.5, 0.5, 0.3728], ["Ga", 0.6667, 0.8333, 0.3728], ["Ga", 0.5, 0.0, 0.3728], ["Ga", 0.6667, 0.3333, 0.3728], ["Ga", 0.8333, 0.6667, 0.3728], ["Ga", 0.8333, 0.1667, 0.3728], ["N", 0.1667, 0.6667, 0.3592], ["N", 0.3333, 1.0, 0.3592], ["N", 0.1667, 0.1667, 0.3592], ["N", 0.3333, 0.5, 0.3592], ["N", 0.5, 0.8333, 0.3592], ["N", 0.5, 0.3333, 0.3592], ["N", 0.6667, 0.6667, 0.3592], ["N", 0.8333, 1.0, 0.3592], ["N", 0.6667, 0.1667, 0.3592], ["N", 0.8333, 0.5, 0.3592], ["N", 0.0, 0.8333, 0.3592], ["N", 1.0, 0.3333, 0.3592], ["H", 0.3333, 1.0, 0.3377], ["H", 0.1667, 0.1667, 0.3377], ["H", 0.3333, 0.5, 0.3377], ["H", 0.5, 0.8333, 0.3377], ["H", 0.6667, 0.6667, 0.3377], ["H", 0.6667, 0.1667, 0.3377], ["H", 0.8333, 0.5, 0.3377], ["H", 0.0, 0.8333, 0.3377], ["H", 1.0, 0.3333, 0.3377], ["Ga", 0.9932, 0.493, 0.0005], ["Ga", 0.1689, 0.8394, 0.9994], ["Ga", 0.9966, 0.0017, 0.0001], ["Ga", 0.163, 0.3345, 0.9998], ["Ga", 0.3277, 0.6701, 0.9992], ["Ga", 0.3358, 0.1681, 0.0019], ["Ga", 0.5023, 0.5012, 0.0015], ["Ga", 0.6611, 0.8266, 0.9978], ["Ga", 0.5002, 0.0008, 0.0007], ["Ga", 0.6624, 0.3325, 0.0011], ["Ga", 0.8377, 0.6707, 0.0016], ["Ga", 0.8236, 0.1626, 0.9977], ["N", 0.1573, 0.6651, 0.0133], ["N", 0.3355, 0.002, 0.0148], ["N", 0.1664, 0.1688, 0.0128], ["N", 0.3329, 0.5028, 0.012], ["N", 0.4991, 0.8313, 0.0133], ["N", 0.4989, 0.3347, 0.0149], ["N", 0.6685, 0.668, 0.0142], ["N", 0.8266, 0.9975, 0.0119], ["N", 0.6648, 0.1673, 0.0142], ["N", 0.8305, 0.5001, 0.0137], ["N", 0.0032, 0.8392, 0.0135], ["N", 0.9935, 0.3258, 0.0137], ["Ga", 0.1651, 0.6666, 0.0544], ["Ga", 0.334, 1.0, 0.0552], ["Ga", 0.1665, 0.1671, 0.0545], ["Ga", 0.3332, 0.5008, 0.0542], ["Ga", 0.5004, 0.833, 0.0543], ["Ga", 0.5002, 0.3335, 0.0555], ["Ga", 0.6672, 0.6677, 0.0549], ["Ga", 0.8315, 0.9997, 0.0538], ["Ga", 0.6667, 0.1664, 0.0548], ["Ga", 0.8332, 0.5, 0.0548], ["Ga", 0.0013, 0.8345, 0.0547], ["Ga", 0.9984, 0.3316, 0.0546], ["N", 0.0, 0.5, 0.0683], ["N", 0.1667, 0.8333, 0.0683], ["N", 0.0, 0.0, 0.0683], ["N", 0.1667, 0.3333, 0.0683], ["N", 0.3333, 0.6667, 0.0683], ["N", 0.3333, 0.1667, 0.0683], ["N", 0.5, 0.5, 0.0683], ["N", 0.6667, 0.8333, 0.0683], ["N", 0.5, 0.0, 0.0683], ["N", 0.6667, 0.3333, 0.0683], ["N", 0.8333, 0.6667, 0.0683], ["N", 0.8333, 0.1667, 0.0683], ["Ga", 0.0, 0.5, 0.1096], ["Ga", 0.1667, 0.8333, 0.1096], ["Ga", 0.0, 0.0, 0.1096], ["Ga", 0.1667, 0.3333, 0.1096], ["Ga", 0.3333, 0.6667, 0.1096], ["Ga", 0.3333, 0.1667, 0.1096], ["Ga", 0.5, 0.5, 0.1096], ["Ga", 0.6667, 0.8333, 0.1096], ["Ga", 0.5, 0.0, 0.1096], ["Ga", 0.6667, 0.3333, 0.1096], ["Ga", 0.8333, 0.6667, 0.1096], ["Ga", 0.8333, 0.1667, 0.1096], ["N", 0.1667, 0.6667, 0.1231], ["N", 0.3333, 1.0, 0.1231], ["N", 0.1667, 0.1667, 0.1231], ["N", 0.3333, 0.5, 0.1231], ["N", 0.5, 0.8333, 0.1231], ["N", 0.5, 0.3333, 0.1231], ["N", 0.6667, 0.6667, 0.1231], ["N", 0.8333, 1.0, 0.1231], ["N", 0.6667, 0.1667, 0.1231], ["N", 0.8333, 0.5, 0.1231], ["N", 0.0, 0.8333, 0.1231], ["N", 1.0, 0.3333, 0.1231], ["Ga", 0.1667, 0.6667, 0.1644], ["Ga", 0.3333, 1.0, 0.1644], ["Ga", 0.1667, 0.1667, 0.1644], ["Ga", 0.3333, 0.5, 0.1644], ["Ga", 0.5, 0.8333, 0.1644], ["Ga", 0.5, 0.3333, 0.1644], ["Ga", 0.6667, 0.6667, 0.1644], ["Ga", 0.8333, 1.0, 0.1644], ["Ga", 0.6667, 0.1667, 0.1644], ["Ga", 0.8333, 0.5, 0.1644], ["Ga", 0.0, 0.8333, 0.1644], ["Ga", 1.0, 0.3333, 0.1644], ["N", 0.0, 0.5, 0.1779], ["N", 0.1667, 0.8333, 0.1779], ["N", 0.0, 0.0, 0.1779], ["N", 0.1667, 0.3333, 0.1779], ["N", 0.3333, 0.6667, 0.1779], ["N", 0.3333, 0.1667, 0.1779], ["N", 0.5, 0.5, 0.1779], ["N", 0.6667, 0.8333, 0.1779], ["N", 0.5, 0.0, 0.1779], ["N", 0.6667, 0.3333, 0.1779], ["N", 0.8333, 0.6667, 0.1779], ["N", 0.8333, 0.1667, 0.1779], ["Ga", 0.0, 0.5, 0.2192], ["Ga", 0.1667, 0.8333, 0.2192], ["Ga", 0.0, 0.0, 0.2192], ["Ga", 0.1667, 0.3333, 0.2192], ["Ga", 0.3333, 0.6667, 0.2192], ["Ga", 0.3333, 0.1667, 0.2192], ["Ga", 0.5, 0.5, 0.2192], ["Ga", 0.6667, 0.8333, 0.2192], ["Ga", 0.5, 0.0, 0.2192], ["Ga", 0.6667, 0.3333, 0.2192], ["Ga", 0.8333, 0.6667, 0.2192], ["Ga", 0.8333, 0.1667, 0.2192], ["N", 0.1667, 0.6667, 0.2327], ["N", 0.3333, 1.0, 0.2327], ["N", 0.1667, 0.1667, 0.2327], ["N", 0.3333, 0.5, 0.2327], ["N", 0.5, 0.8333, 0.2327], ["N", 0.5, 0.3333, 0.2327], ["N", 0.6667, 0.6667, 0.2327], ["N", 0.8333, 1.0, 0.2327], ["N", 0.6667, 0.1667, 0.2327], ["N", 0.8333, 0.5, 0.2327], ["N", 0.0, 0.8333, 0.2327], ["N", 1.0, 0.3333, 0.2327], ["H", 0.3333, 1.0, 0.2542], ["H", 0.1667, 0.1667, 0.2542], ["H", 0.3333, 0.5, 0.2542], ["H", 0.5, 0.8333, 0.2542], ["H", 0.6667, 0.6667, 0.2542], ["H", 0.6667, 0.1667, 0.2542], ["H", 0.8333, 0.5, 0.2542], ["H", 0.0, 0.8333, 0.2542], ["H", 1.0, 0.3333, 0.2542], ["Be", 0.848, 0.0114, 0.6427], ["O", 0.8975, 0.8953, 0.7313], ["O", 0.7742, 0.1524, 0.9584], ["O", 0.1743, 0.0572, 0.7286], ["O", 0.3543, 0.9189, 0.7705], ["O", 0.4941, 0.981, 0.9621], ["O", 0.6171, 0.6722, 0.7905], ["O", 0.5446, 0.497, 0.9634], ["Be", 0.2936, 0.6687, 0.9321], ["O", 0.91, 0.6578, 0.8955], ["Nb", 0.8291, 0.4705, 0.8903], ["Nb", 0.8142, 0.7006, 0.7302], ["O", 0.2165, 0.1357, 0.6791], ["Nb", 0.1856, 0.5757, 0.8642], ["O", 0.9019, 0.4329, 0.7605], ["Nb", 0.0286, 0.058, 0.9236], ["O", 0.4249, 0.6601, 0.923], ["O", 0.0326, 0.8469, 0.8569], ["O", 0.9363, 0.6139, 0.7197], ["O", 0.3202, 0.8295, 0.9194], ["O", 0.3175, 0.1633, 0.6309], ["O", 0.7881, 0.6501, 0.8282], ["Nb", 0.9005, 0.5366, 0.793], ["Nb", 0.5101, 0.6821, 0.7633], ["O", 0.0945, 0.3804, 0.783], ["Be", 0.8749, 0.4618, 0.7301], ["O", 0.1453, 0.3565, 0.9614], ["Nb", 0.7217, 0.7366, 0.6582], ["O", 0.0635, 0.8292, 0.6808], ["O", 0.687, 0.473, 0.9202], ["Be", 0.8687, 0.9972, 0.7058], ["O", 0.4984, 0.1969, 0.8237], ["Be", 0.6961, 0.1734, 0.644], ["O", 0.6528, 0.7861, 0.9592], ["O", 0.2259, 0.8075, 0.7149], ["O", 0.1451, 0.8048, 0.6295], ["O", 0.2553, 0.3349, 0.73], ["O", 0.8179, 0.9266, 0.6744], ["O", 0.0153, 0.2181, 0.9126], ["O", 0.49, 0.9261, 0.7235], ["Be", 0.4567, 0.2972, 0.809], ["O", 0.603, 0.936, 0.9166], ["O", 0.296, 0.707, 0.9637], ["O", 0.293, 0.6451, 0.629], ["O", 0.2636, 0.4856, 0.683], ["O", 0.7949, 0.3206, 0.7141], ["O", 0.9716, 0.3199, 0.6712], ["O", 0.5514, 0.8589, 0.7698], ["O", 0.8558, 0.6959, 0.9625], ["O", 0.0157, 0.1451, 0.7066], ["Be", 0.6299, 0.0301, 0.9447], ["Be", 0.0516, 0.9885, 0.7523], ["O", 0.3741, 0.6405, 0.7237], ["O", 0.13, 0.6371, 0.6721], ["O", 0.4216, 0.3908, 0.9124], ["Be", 0.7858, 0.3062, 0.9507], ["O", 0.551, 0.5489, 0.8626], ["O", 0.8663, 0.712, 0.6351], ["Be", 0.1768, 0.185, 0.7093], ["O", 0.797, 0.1263, 0.6316], ["Nb", 0.2044, 0.2989, 0.7699], ["Be", 0.6474, 0.3345, 0.829], ["Nb", 0.9407, 0.2684, 0.7077], ["O", 0.3291, 0.9816, 0.6655], ["O", 0.6141, 0.2472, 0.6294], ["Nb", 0.5051, 0.2997, 0.9344], ["Be", 0.1706, 0.1241, 0.6471], ["Be", 0.1687, 0.8434, 0.8505], ["O", 0.3324, 0.2831, 0.7917], ["O", 0.9982, 0.4751, 0.6277], ["O", 0.4395, 0.1346, 0.705], ["O", 0.356, 0.1812, 0.9626], ["Be", 0.9578, 0.8085, 0.8855], ["Be", 0.4199, 0.0507, 0.8359], ["Nb", 0.6948, 0.6318, 0.9416], ["Be", 0.2502, 0.4748, 0.717], ["O", 0.6045, 0.1337, 0.7546], ["O", 0.2157, 0.8993, 0.9622], ["Be", 0.9394, 0.7428, 0.8346], ["O", 0.0628, 0.1201, 0.7677], ["O", 0.2019, 0.5632, 0.8268], ["Nb", 0.4674, 0.192, 0.6616], ["Be", 0.2525, 0.0375, 0.9479], ["O", 0.4221, 0.7174, 0.8706], ["Be", 0.4069, 0.6335, 0.6893], ["O", 0.7237, 0.8596, 0.6281], ["O", 0.7995, 0.3869, 0.8143], ["O", 0.4981, 0.3631, 0.671], ["O", 0.2204, 0.7627, 0.8687], ["O", 0.5908, 0.4391, 0.8146], ["Nb", 0.0377, 0.3769, 0.9338], ["Be", 0.365, 0.7811, 0.7135], ["Nb", 0.4423, 0.5457, 0.8913], ["O", 0.0162, 0.0492, 0.6324], ["Nb", 0.4446, 0.8757, 0.8893], ["O", 0.7982, 0.6029, 0.7717], ["O", 0.6488, 0.7018, 0.9096], ["O", 0.18, 0.3598, 0.6299], ["Be", 0.5826, 0.7851, 0.9288], ["O", 0.47, 0.0066, 0.8627], ["O", 0.9936, 0.0208, 0.9614], ["O", 0.4572, 0.9301, 0.6267], ["O", 0.5054, 0.1719, 0.9136], ["O", 0.655, 0.3137, 0.9623], ["O", 0.1538, 0.5449, 0.917], ["Nb", 0.3145, 0.8087, 0.6503], ["Be", 0.0564, 0.463, 0.76], ["Nb", 0.2305, 0.9735, 0.7012], ["O", 0.6977, 0.4138, 0.8609], ["O", 0.0754, 0.8768, 0.77], ["O", 0.7858, 0.6843, 0.6906], ["O", 0.0832, 0.4294, 0.7279], ["O", 0.9413, 0.4256, 0.9637], ["O", 0.6211, 0.1497, 0.6726], ["Be", 0.6876, 0.5934, 0.8011], ["O", 0.8424, 0.3441, 0.9176], ["Be", 0.5036, 0.9619, 0.7588], ["O", 0.5691, 0.55, 0.6303], ["Nb", 0.6104, 0.1162, 0.717], ["Nb", 0.1318, 0.4741, 0.6517], ["Be", 0.0756, 0.6971, 0.6973], ["Nb", 0.1912, 0.8298, 0.7886], ["Be", 0.3358, 0.8629, 0.9528], ["O", 0.256, 0.4562, 0.8764], ["O", 0.3373, 0.5475, 0.7784], ["O", 0.9864, 0.4809, 0.8697], ["Be", 0.4972, 0.4912, 0.6588], ["Be", 0.0197, 0.7766, 0.6489], ["O", 0.1285, 0.6231, 0.7781], ["O", 0.9207, 0.9034, 0.9026], ["O", 0.405, 0.775, 0.6801], ["O", 0.2673, 0.9307, 0.8245], ["Be", 0.6559, 0.5273, 0.8449], ["O", 0.7748, 0.079, 0.713], ["O", 0.5373, 0.6314, 0.6751], ["O", 0.1985, 0.0699, 0.9203], ["O", 0.0299, 0.6974, 0.8165], ["Be", 0.2064, 0.5365, 0.7949], ["O", 0.6297, 0.6437, 0.7356]]}, "definitions": "The barrier for holes is the channel's valence edge less the insulator's, and that for electrons is the insulator's conduction edge less the channel's. By our own rule, the glass's valence edge passes over one filled level for every 20 anions, which in oxides usually puts it 0.2 to 0.7 eV under the highest, and with nitrogen can put it further. Its conduction edge passes over up to as many empty levels that are spread over fewer than ten atoms.", "run_times": ["r²SCAN and HSE06 on the channel's crystal (4 atoms): 11 s on 16 vCPUs (Intel Xeon).", "melt, quench and vibrations of the glass with PET-MAD, 6 runs (117 atoms): 2,895 to 3,634 s each on 4 vCPUs (AMD EPYC).", "r²SCAN relaxation of the glass in the DFT code, 6 runs (117 atoms): 125 to 491 s each on 16 vCPUs (AMD EPYC).", "levels of the glass in the DFT code, once with HSE06 and twice with dielectric-dependent PBE0, 6 runs (117 atoms): 231 to 994 s each on 16 vCPUs (AMD EPYC, Intel Xeon).", "melt and quench of the insulator on the channel with PET-MAD, 10 runs (307 atoms): 1,601 to 3,157 s each on 16 vCPUs (AMD EPYC).", "r²SCAN relaxation of the stack in the DFT code, 10 runs (397 atoms): 401 to 808 s each on 16 vCPUs (AMD EPYC)."]}